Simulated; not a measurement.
{"formula": "Li2MnSnO4", "space_group": "I-4m2", "property": "altermagnetism and spin splitting", "method": {"name": "r²SCAN+U (U = 1.7 eV on Mn)", "program": "dft", "known_error": "Its classing of a given order agreed with a second analysis for all 137 antiferromagnets in our tests, so it is as sure as the calculated order and structure."}, "notes": ["The values leave out spin–orbit coupling.", "The remaining notes are on the crystal's structure and ground state.", "In our tests on oxides of divalent Mn or Ni, the gap in r²SCAN with a U was mostly too narrow, by up to 1.8 eV.", "r²SCAN+U can choose the wrong magnetic order, or give one to a crystal that really has none."], "caution": "The crystal's structure or ground state is in some doubt; see the notes after the results.", "structure": {"cell": {"a": 4.199, "c": 9.438}, "sites": [["Li", "2a", 0, 0, 0], ["Li", "2c", 0, 0.5, 0.25], ["Mn", "2b", 0, 0, 0.5], ["Sn", "2d", 0, 0.5, 0.75], ["O", "4e", 0, 0, 0.2549], ["O", "4f", 0, 0.5, 0.5357]], "relaxed_in": "r²SCAN+U (U = 1.7 eV on Mn)", "starting_structure": "a calculated one from the Materials Project"}, "values": {"is_altermagnet": false, "largest_spin_moment_within_a_sphere_μB": 4.17}, "ground_state": {"method": "r²SCAN+U", "program": "dft", "energy_above_hull_meV_per_atom": 25, "magnetic_order": "antiferromagnetic"}, "notes_on_the_results": {"notes": ["In the calculated order, spins are opposed in all of the Mn–Mn pairs at 4.20 Å and in half at 5.58 Å. The real crystal's pattern can be another.", "It isn't an altermagnet, since a translation takes one spin's atoms to the other's, which makes the two spins' bands the same at every k-point. None of the orders that were searched is one.", "The remaining notes are on the crystal's structure and ground state.", "Learned potentials relaxed some other structures of this formula and put them higher, and DFT didn't calculate them, so one may still be lower."]}}